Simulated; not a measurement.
{"material": "amorphous La₀.₇Nb₀.₃O₁.₈ on monolayer MoS₂", "family": "amorphous insulators on monolayer channels", "design": {"channel": "MoS2", "host": "La", "guest": "Nb", "share": 0.3, "nitrogen": 0}, "what": "one cell of amorphous La₀.₇Nb₀.₃O₁.₈", "formula": "La24Nb10O61", "method": "Quenched from the melt with the learned potential PET-MAD, which also gave the vibrations, and relaxed with its cell in r²SCAN (our DFT code). The gap with vibrations is from one snapshot, so its difference from the gap at rest is noisy. A gap is at Γ. It passes over one filled level for every 20 anions, and up to as many empty ones that are spread over fewer than ten atoms. The optical permittivity is from r²SCAN in VASP.", "check_against_measurements": {"summary": "This method failed its check, against 20 barriers for holes by photoemission on MoS₂ and WS₂ of one or more layers. A change of insulator was 1.31 eV off (root mean square), where 0.5 was allowed and predicting no change gives 1.28. The values were 1.0 eV off, and the worst, one each of TiO₂ and ZnO, 2.5 eV. Three changes of channel on silica were 0.95 eV off, against 0.57. Six conduction edges by internal photoemission were from 0.4 eV too low to 1.4 eV too high. These figures are from before hydrogen was tethered to the anions in the melt. The channel's gap, which the barrier for electrons subtracts, is unchecked, as are the density, the permittivity and the bonds.", "properties": {}}, "caveats": ["By our own rule, a cell is partly crystallised if its cations' strongest Bragg peak is over half a perfect crystal's. Glassy ones have 0.15 to 0.4 of it, and some lie between.", "The hybrid's gaps of these glasses can miss those of real films by about 2 eV either way. Silica's is 9.9 eV against a measured 8.9 (Afanas'ev and Stesmans, 2000)."], "quench_ps": 14.1, "partly_crystallised": false, "density_g_cm3": 5.796, "optical_permittivity_zz": 4.237, "gap_ev": {"r2scan": 3.929, "hse06": 4.962, "dielectric_dependent_pbe0": 5.599, "dielectric_dependent_pbe0_with_vibrations": 5.359}, "cations": {"La": {"anions_around": 7.167, "median_bond_angstrom": 2.503}, "Nb": {"anions_around": 5.3, "median_bond_angstrom": 1.936}}, "largest_force_left_ev_angstrom": 0.038, "structure_from_learned_potential": {"lattice_angstrom": [[11.443, 0.0, 0.0], [0.0, 11.443, 0.0], [0.0, 0.0, 11.443]], "sites_fractional": [["Nb", 0.2729, 0.0819, 0.7636], ["La", 0.2222, 0.8726, 0.2131], ["O", 0.3839, 0.0883, 0.6401], ["La", 0.7835, 0.9396, 0.8095], ["O", 0.9217, 0.5686, 0.7239], ["O", 0.9274, 0.0162, 0.6174], ["O", 0.6571, 0.0345, 0.6723], ["La", 0.726, 0.0891, 0.4828], ["O", 0.0911, 0.0017, 0.0939], ["Nb", 0.2715, 0.3366, 0.1895], ["O", 0.953, 0.8071, 0.4], ["O", 0.7311, 0.5404, 0.918], ["La", 0.8191, 0.3874, 0.7818], ["O", 0.4877, 0.277, 0.4711], ["O", 0.2083, 0.5936, 0.9409], ["O", 0.1569, 0.0105, 0.3711], ["O", 0.4124, 0.2341, 0.2473], ["O", 0.9227, 0.1881, 0.4659], ["O", 0.6678, 0.2982, 0.892], ["O", 0.1486, 0.1303, 0.6069], ["La", 0.0478, 0.5989, 0.3104], ["O", 0.6215, 0.9227, 0.2052], ["La", 0.5791, 0.6084, 0.326], ["O", 0.3783, 0.9935, 0.2662], ["La", 0.0359, 0.1804, 0.955], ["O", 0.9421, 0.3777, 0.9676], ["Nb", 0.5681, 0.4099, 0.5829], ["O", 0.6959, 0.7883, 0.6854], ["O", 0.356, 0.3754, 0.0454], ["O", 0.2301, 0.4927, 0.2206], ["La", 0.5111, 0.8901, 0.6139], ["Nb", 0.5014, 0.8975, 0.3137], ["Nb", 0.8224, 0.8583, 0.322], ["La", 0.3066, 0.648, 0.4996], ["O", 0.0603, 0.7638, 0.13], ["O", 0.8454, 0.0254, 0.3018], ["O", 0.2088, 0.2637, 0.3357], ["La", 0.4983, 0.9004, 0.982], ["O", 0.7358, 0.4131, 0.1587], ["O", 0.6442, 0.0433, 0.9329], ["O", 0.139, 0.5121, 0.4907], ["La", 0.1108, 0.8943, 0.5343], ["La", 0.0145, 0.5801, 0.9292], ["La", 0.7446, 0.0789, 0.115], ["O", 0.4746, 0.3649, 0.709], ["O", 0.9388, 0.551, 0.1228], ["O", 0.2134, 0.2166, 0.8331], ["La", 0.8451, 0.3823, 0.4525], ["O", 0.4182, 0.767, 0.2377], ["O", 0.9025, 0.5673, 0.4544], ["O", 0.2991, 0.8269, 0.5982], ["O", 0.6662, 0.2037, 0.2887], ["O", 0.8961, 0.0209, 0.9687], ["Nb", 0.992, 0.1733, 0.6225], ["La", 0.3555, 0.6161, 0.0859], ["O", 0.394, 0.0537, 0.8708], ["O", 0.6474, 0.425, 0.4083], ["O", 0.6938, 0.2836, 0.6048], ["O", 0.9293, 0.1933, 0.7751], ["O", 0.8433, 0.8707, 0.1368], ["O", 0.2438, 0.5815, 0.6883], ["La", 0.2959, 0.4268, 0.8347], ["Nb", 0.5453, 0.3086, 0.3199], ["La", 0.3295, 0.1298, 0.43], ["La", 0.5744, 0.4239, 0.0216], ["O", 0.7545, 0.7078, 0.2815], ["O", 0.1469, 0.2642, 0.115], ["O", 0.9022, 0.2124, 0.1241], ["O", 0.5232, 0.013, 0.4395], ["O", 0.9723, 0.3548, 0.6125], ["O", 0.7305, 0.8809, 0.4526], ["O", 0.492, 0.4431, 0.2365], ["O", 0.5716, 0.6224, 0.1134], ["O", 0.172, 0.9566, 0.7793], ["La", 0.7546, 0.6791, 0.0717], ["La", 0.562, 0.1725, 0.7824], ["La", 0.0375, 0.1589, 0.2841], ["Nb", 0.89, 0.3873, 0.1305], ["O", 0.0622, 0.706, 0.6212], ["O", 0.6827, 0.5133, 0.6469], ["O", 0.5064, 0.7772, 0.4399], ["O", 0.4512, 0.5495, 0.9058], ["O", 0.6718, 0.7992, 0.9313], ["O", 0.9651, 0.3773, 0.2796], ["La", 0.2591, 0.7638, 0.81], ["La", 0.6005, 0.6483, 0.8003], ["O", 0.4772, 0.5317, 0.5137], ["La", 0.8484, 0.7049, 0.5827], ["O", 0.1835, 0.744, 0.3693], ["Nb", 0.9815, 0.8842, 0.045], ["Nb", 0.0769, 0.5314, 0.6426], ["O", 0.4562, 0.8057, 0.8001], ["O", 0.3164, 0.8078, 0.0118], ["O", 0.9585, 0.7947, 0.9084], ["O", 0.0996, 0.4448, 0.7861]]}, "structure_after_r2scan": {"lattice_angstrom": [[11.578, 0.177, -0.034], [0.177, 11.49, 0.139], [-0.034, 0.139, 11.286]], "sites_fractional": [["Nb", 0.2726, 0.0881, 0.7702], ["La", 0.2293, 0.877, 0.2097], ["O", 0.3773, 0.0954, 0.6394], ["La", 0.7842, 0.9342, 0.8112], ["O", 0.9158, 0.5692, 0.7256], ["O", 0.9099, 0.0098, 0.6109], ["O", 0.6526, 0.0352, 0.674], ["La", 0.7256, 0.0859, 0.482], ["O", 0.0846, 0.0002, 0.0993], ["Nb", 0.2633, 0.3369, 0.1848], ["O", 0.9465, 0.8015, 0.4007], ["O", 0.7242, 0.5309, 0.9149], ["La", 0.8166, 0.3821, 0.7828], ["O", 0.489, 0.2776, 0.4753], ["O", 0.2096, 0.5958, 0.9349], ["O", 0.1613, 0.0135, 0.367], ["O", 0.4065, 0.2425, 0.2494], ["O", 0.9133, 0.1859, 0.4584], ["O", 0.672, 0.2818, 0.9128], ["O", 0.1333, 0.1178, 0.6128], ["La", 0.0577, 0.6033, 0.3081], ["O", 0.6262, 0.9127, 0.2084], ["La", 0.5767, 0.6096, 0.3251], ["O", 0.3856, 0.9939, 0.2584], ["La", 0.0382, 0.1696, 0.954], ["O", 0.9478, 0.3792, 0.9575], ["Nb", 0.5718, 0.408, 0.581], ["O", 0.6956, 0.7893, 0.6856], ["O", 0.3521, 0.376, 0.0447], ["O", 0.2246, 0.4935, 0.2167], ["La", 0.5064, 0.8998, 0.6206], ["Nb", 0.5052, 0.8965, 0.318], ["Nb", 0.8158, 0.854, 0.3186], ["La", 0.3167, 0.6635, 0.5013], ["O", 0.0739, 0.7628, 0.1331], ["O", 0.8416, 0.0182, 0.2949], ["O", 0.2022, 0.2624, 0.3333], ["La", 0.5032, 0.8904, 0.9882], ["O", 0.747, 0.4303, 0.1534], ["O", 0.6434, 0.0327, 0.9356], ["O", 0.1625, 0.5234, 0.4864], ["La", 0.1023, 0.8987, 0.5261], ["La", 0.0169, 0.5806, 0.9148], ["La", 0.7434, 0.0874, 0.1063], ["O", 0.4856, 0.3706, 0.717], ["O", 0.9463, 0.5531, 0.1129], ["O", 0.2162, 0.2254, 0.8325], ["La", 0.8481, 0.3848, 0.4506], ["O", 0.4205, 0.7644, 0.25], ["O", 0.9442, 0.5541, 0.4865], ["O", 0.2893, 0.846, 0.601], ["O", 0.6571, 0.2044, 0.2767], ["O", 0.8924, 0.0159, 0.9746], ["Nb", 0.9781, 0.1639, 0.6247], ["La", 0.3538, 0.6121, 0.0857], ["O", 0.3995, 0.0558, 0.8731], ["O", 0.6499, 0.4191, 0.4057], ["O", 0.6943, 0.2813, 0.6094], ["O", 0.9203, 0.1752, 0.7814], ["O", 0.8476, 0.8501, 0.1372], ["O", 0.2516, 0.6012, 0.6858], ["La", 0.299, 0.4371, 0.8248], ["Nb", 0.5412, 0.31, 0.3199], ["La", 0.3292, 0.1305, 0.4273], ["La", 0.5761, 0.4217, 0.0215], ["O", 0.7591, 0.6928, 0.296], ["O", 0.1417, 0.2672, 0.1084], ["O", 0.9011, 0.2167, 0.1206], ["O", 0.521, 0.0151, 0.4385], ["O", 0.9538, 0.3338, 0.6187], ["O", 0.7232, 0.88, 0.4492], ["O", 0.4956, 0.4464, 0.2312], ["O", 0.5686, 0.6305, 0.1121], ["O", 0.1705, 0.9737, 0.815], ["La", 0.7555, 0.6668, 0.0749], ["La", 0.5628, 0.1715, 0.7887], ["La", 0.0354, 0.1594, 0.283], ["Nb", 0.8976, 0.3911, 0.1243], ["O", 0.055, 0.7178, 0.6316], ["O", 0.6846, 0.5156, 0.6359], ["O", 0.5081, 0.7794, 0.453], ["O", 0.4526, 0.5494, 0.906], ["O", 0.6752, 0.7906, 0.9301], ["O", 0.9674, 0.3792, 0.2783], ["La", 0.2564, 0.7729, 0.8128], ["La", 0.5997, 0.6466, 0.7976], ["O", 0.4758, 0.5267, 0.506], ["La", 0.8362, 0.7016, 0.5789], ["O", 0.1823, 0.75, 0.3697], ["Nb", 0.9829, 0.8783, 0.0486], ["Nb", 0.0771, 0.5512, 0.6257], ["O", 0.4545, 0.8045, 0.8016], ["O", 0.3201, 0.8064, 0.0173], ["O", 0.9624, 0.7942, 0.9092], ["O", 0.1064, 0.4534, 0.7599]]}, "run_times": ["r²SCAN and HSE06 on the channel in our DFT code, 2 runs (3 to 12 atoms): 8 to 30 s each on 16 vCPUs (AMD EPYC, Intel Xeon).", "melt, quench and vibrations of the glass with PET-MAD, 6 runs (95 atoms): 1,487 to 1,831 s each on 4 vCPUs (AMD EPYC, Intel Xeon).", "r²SCAN relaxation of the glass in our DFT code, 6 runs (95 atoms): 283 to 873 s each on 16 vCPUs (AMD EPYC, Intel Xeon).", "levels of the glass in our DFT code, once with HSE06 and twice with dielectric-dependent PBE0, 6 runs (95 atoms): 254 to 528 s each on 16 vCPUs (AMD EPYC, Intel Xeon).", "melt and quench of the film with PET-MAD, 16 runs (113 atoms): 694 to 1,954 s each on 4 vCPUs (AMD EPYC, Intel Xeon).", "relaxation of the sheet on the film with PET-MAD and D3, 16 runs (149 atoms): 241 to 1,990 s each on 4 vCPUs (AMD EPYC, Intel Xeon).", "r²SCAN+rVV10 relaxation of the stack in our DFT code, 16 runs (149 atoms): 72 to 165 s each on 16 vCPUs (AMD EPYC)."]}